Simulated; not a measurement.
{"formula": "Ti6In2S", "space_group": "P-62m", "property": "magnetic ground state among collinear orders", "method": {"name": "r²SCAN", "program": "dft", "known_error": "On metals with no moment on V to Ni or in an f shell in our tests, it told rightly whether a magnet has a net moment or is an antiferromagnet in 4 of 7, gave moments to 7 of 18 that have no magnetic order, and made weak magnets' moments several times too large. Its competing phases and elements may have used any of our builds. Put on one zero, their energies agreed within 0.13 meV per atom in nine of ten, but about one magnetic run in fifty ended in another state."}, "notes": ["The moments are spins alone, and a site's is that within a sphere whose radius is about 0.4 of its atom's shortest bond.", "A label such as Ti1 counts that element's sites, in the structure's order."], "caution": "Some of these results are doubtful; see the notes after them.", "values": {"magnetic_order": "antiferromagnetic", "kind_of_order_is_decided_in_this_method": true, "net_moment_μB_per_formula_unit": 0.0, "site_moments_μB": {"Ti1": [0.37, -0.37]}, "list_of_orders": [{"order": "the ground state's order (spins opposed in all of the Ti1–Ti1 pairs at 3.24 Å and all at 4.52 Å)", "energy_meV_per_magnetic_atom": -12.7}, {"order": "no moments", "energy_meV_per_magnetic_atom": 0}]}, "structure": {"cell": {"a": 7.437, "c": 3.26}, "sites": [["Ti", "3f", 0.2443, 0, 0], ["Ti", "3g", 0.64, 0, 0.5], ["In", "2c", "1/3", "2/3", 0], ["S", "1b", 0, 0, 0.5]], "relaxed_in": "r²SCAN", "starting_structure": "a calculated one from the Alexandria database"}, "ground_state": {"method": "r²SCAN", "program": "dft", "energy_above_hull_meV_per_atom": 28}, "notes_on_the_results": {"notes": ["By their coarse meshes of k-points, the list's energies can be several meV off.", "Spins are parallel out to 3.15 Å, and opposed in all of the Ti1–Ti1 pairs at 3.26 Å and in all at 4.53 Å. The spins form alternating (001) layers, 3.3 Å apart. DFT often gives a metal weak moments that the real one lacks, so this one's may not be real.", "This is the lowest state found from nine collinear starts. The list's distances and energies, per magnetic atom, are from rougher runs with fewer k-points, on the structure relaxed from parallel spins. With the two compared states relaxed and with the full k-points, this state lies 12.8 meV per magnetic atom below the state without moments. The atoms that count as magnetic here are half of the Ti."]}}